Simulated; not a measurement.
{"formula": "Mn6VO12", "space_group": "R-3", "property": "band gap", "method": {"name": "HSE06, without phonons or spin–orbit coupling", "program": "dft", "known_error": "In our tests HSE06 and r²SCAN disagreed on which magnets are half-metals, as on Co₂MnSi and Co₂FeSi, and we have no test of one spin's gap against measurement."}, "notes": ["HSE06 exaggerates a metal's splitting of the spins, and can make a half-metal of one that really has no such gap, or no moments.", "The calculation keeps the crystal's symmetry, so it could miss a gap that needs orbitals or charges to order, or atoms to pair.", "The remaining notes are on the crystal's structure and ground state.", "r²SCAN+U can choose the wrong magnetic order, or give one to a crystal that really has none."], "caution": "The crystal's structure or ground state is in some doubt; see the notes after the results.", "structure": {"cell": {"a": 8.865, "c": 8.287}, "sites": [["Mn", "18f", 0.0358, 0.2554, 0.6503], ["V", "3a", 0, 0, 0], ["O", "18f", 0.0094, 0.1806, 0.8762], ["O", "18f", 0.0118, 0.2139, 0.3897]], "relaxed_in": "r²SCAN+U (U = 1.7 eV on Mn and 1 eV on V)", "starting_structure": "a calculated one from the Alexandria database"}, "values": {"band_gap_eV": 0.0, "gap_of_one_spin_eV": 3.68, "sizes_of_the_largest_moments_within_atomic_spheres_μB": {"Mn": 3.3, "V": 0.23}}, "ground_state": {"method": "r²SCAN+U", "program": "dft", "energy_above_hull_meV_per_atom": 92, "band_gap_eV": 0.0, "magnetic_order": "ferromagnetic", "kind_of_order_is_decided_in_this_method": false}, "notes_on_the_results": {"notes": ["The valence and conduction bands overlap, by at least 0.27 eV.", "It is a half-metal in HSE06: the minority spin has a gap of 3.68 eV, with the Fermi level about 1.5 eV above the gap's lower edge.", "In r²SCAN+U it is a half-metal too.", "The remaining notes are on the crystal's structure and ground state.", "The search of magnetic orders also led to another form, with space group P-1 and 9.98 Å³ per atom, which is 7 meV per atom lower, and which the energy above the hull doesn't count.", "The V ions lie on a symmetry axis and, by a rough count from the net moment, may have their d level partly filled, and no run started from a Jahn–Teller distortion that alternates from ion to ion. So r²SCAN+U could have missed a gap that needs such a distortion, or an order of the orbitals or charges.", "The crystal comes out as a metal with its U, which suits insulators: a U favours moments, and an order of charges or orbitals that would open a gap can be missed."]}, "run_times": {"this_property": ["HSE06 single point with band energies, 2 runs (19 atoms, 100 k-points, bands at 10 k-points, spin-polarised): 1.7 to 2.2 min each on 16 vCPUs (AMD EPYC).", "PBEsol+U single point, 6 runs (19 atoms, 3×3×3 k-mesh, spin-polarised): 7 to 13 s each on 4 vCPUs (AMD EPYC), summing to 60 s.", "PBEsol+U search for the lowest filling of the orbitals (19 atoms, 3×3×3 k-mesh, spin-polarised, light settings): 38 s on 4 vCPUs (AMD EPYC).", "Together these used 69 vCPU-minutes."]}}